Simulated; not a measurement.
{"formula": "MnRuIrSn", "space_group": "F-43m", "property": "band gap", "method": {"name": "HSE06, without phonons or spin–orbit coupling", "program": "dft", "known_error": "In our tests HSE06 closed several narrow gaps, of up to 0.3 eV, and an optical one of 0.75 eV. A zero can also be false where the real crystal has a lower symmetry."}, "notes": ["The remaining notes are on the crystal's structure and ground state.", "r²SCAN can give a metal moments that are too large, or that the real one lacks, and can choose the wrong order."], "caution": "The crystal's structure or ground state is in some doubt; see the notes after the results.", "values": {"band_gap_eV": 0.0}, "structure": {"cell": {"a": 6.249}, "sites": [["Mn", "4a", 0, 0, 0], ["Ru", "4c", 0.25, 0.25, 0.25], ["Ir", "4d", 0.75, 0.75, 0.75], ["Sn", "4b", 0.5, 0.5, 0.5]], "relaxed_in": "r²SCAN", "starting_structure": "a calculated one from the Alexandria database"}, "ground_state": {"method": "r²SCAN", "program": "dft", "energy_above_hull_meV_per_atom": 14, "band_gap_eV": 0.0, "band_gap_with_spin_orbit_eV": 0.0, "magnetic_order": "antiferromagnetic"}, "notes_on_the_results": {"notes": ["The remaining notes are on the crystal's structure and ground state.", "In its magnetic order, a distortion shifts atoms by up to 0.01 Å, which is averaged out in the structure that is given."]}, "run_times": {"this_property": ["HSE06 single point with band energies (8 atoms, 108 k-points, bands at 4 k-points, spin-polarised): 39 s on 16 vCPUs (AMD EPYC).", "HSE06 single point (8 atoms, 108 k-points, spin-polarised): 21 s on 16 vCPUs (AMD EPYC).", "Together these used 16 vCPU-minutes."]}}